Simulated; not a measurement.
{"formula": "CaNi5In", "space_group": "R-3m", "property": "relaxed structure and formation energy", "method": {"name": "r²SCAN", "program": "dft", "known_error": "On magnetic metals in our tests, it missed measured formation enthalpies by 0.08 eV per atom and volumes by 2% on average. Its competing phases and elements may have used any of our builds. Put on one zero, their energies agreed within 0.13 meV per atom in nine of ten, but about one magnetic run in fifty ended in another state."}, "notes": ["A learned potential took the relaxation's first steps, and DFT finished it. No distortion of lower symmetry was looked for, except any that an order of spins or orbitals brings, so the crystal may be unstable against one.", "The hull is built from a list of measured and predicted phases of these elements, in the same method. Most of those were relaxed by a learned potential and then loosely by DFT, which in a few left the potential's cell as it was.", "In our tests the cohesive energies of 22 transition metals missed by 0.4 eV per atom on average, and a compound carries its elements' errors in proportion.", "The states at the Fermi level are averaged over about 0.1 eV.", "A label such as Ca1 counts that element's sites, in the structure's order.", "The formation energy is relative to fcc Ca, ferromagnetic fcc Ni and tetragonal In.", "Our list of phases has no other structure of this formula, so none was compared.", "r²SCAN can give a metal moments that are too large, or that the real one lacks, and can choose the wrong order."], "caution": "Some of these results are doubtful; see the notes after them.", "values": {"formation_energy_eV_per_atom": -0.155, "energy_above_hull_meV_per_atom": 12, "cohesive_energy_eV_per_atom": 4.12, "band_gap_eV": 0.0, "states_at_fermi_level_per_eV_per_atom": 0.63, "unenhanced_sommerfeld_coefficient_mJ_per_K2_per_mol_of_atoms": 1.48, "density_g_per_cm3": 7.51, "volume_Å3_per_atom": 14.16, "magnetic_order": "antiferromagnetic", "kind_of_order_is_decided_in_this_method": false, "net_moment_μB_per_formula_unit": 0.0, "dimensions_of_bonding": 3, "is_polar": false, "nearest_neighbours_Å": {"Ni–Ni": 2.4, "Ni–In": 2.61, "Ca–Ni": 2.79}, "neighbours": {"Ca1": "12 Ni (6 at 2.95 and 6 at 3.24 Å) and 6 In at 3.23 Å", "Ca2": "18 Ni (6 at 2.79 and 12 at 3.12 Å) and 2 In at 3.27 Å", "Ni1": "9 Ni (3 at 2.40, 3 at 2.43 and 3 at 2.79 Å) and 3 Ca at 2.79 Å", "Ni2": "3 Ni at 2.41 Å, 4 In (1 at 2.61 and 3 at 2.87 Å) and 3 Ca at 2.95 Å", "Ni3": "7 Ni (3 at 2.40, 1 at 2.41 and 3 at 2.43 Å), 2 In at 2.74 Å and 3 Ca (2 at 3.12 and 1 at 3.24 Å) [icosahedron]", "In": "10 Ni (1 at 2.61, 6 at 2.74 and 3 at 2.87 Å) and 4 Ca (3 at 3.23 and 1 at 3.27 Å)"}, "lowest_mixture_of_other_formulas": [{"formula": "Ni", "share_of_atoms": 0.714}, {"formula": "CaIn", "space_group": "I4/mmm", "share_of_atoms": 0.286, "formation_energy_eV_per_atom": -0.586, "structure_is_from": "the Materials Project"}], "energy_above_that_mixture_meV_per_atom": 12}, "structure": {"cell": {"a": 4.831, "c": 29.422}, "sites": [["Ca", "3a", 0, 0, 0], ["Ca", "3b", 0, 0, 0.5], ["Ni", "6c", 0, 0, 0.1662], ["Ni", "6c", 0, 0, 0.3004], ["Ni", "18h", 0.1658, 0.8342, 0.9005], ["In", "6c", 0, 0, 0.389]], "relaxed_in": "r²SCAN", "before_relaxation": {"source": "a calculated one, made by putting other elements into a structure from the Materials Project or the Crystallography Open Database and relaxing it with the learned potential PET-OMat", "space_group": "R-3m", "cell": {"a": 4.879, "c": 29.531}, "sites": [["Ca", "3a", 0, 0, 0], ["Ca", "3b", 0, 0, 0.5], ["Ni", "6c", 0, 0, 0.1663], ["Ni", "6c", 0, 0, 0.3011], ["Ni", "18h", 0.1657, 0.8343, 0.9007], ["In", "6c", 0, 0, 0.3894]]}}, "notes_on_the_results": {"notes": ["The magnetic order is undecided, since the lowest states are too close to rank with confidence."]}, "run_times": {"relaxation_and_ground_state": ["The learned potential PET-OMat, first guess at the structure, which DFT may not use (14 atoms): 7 s on 4 vCPUs (Intel Xeon).", "r²SCAN single point, 8 runs (14 atoms): from 15 s (200 k-points, light settings) to 57 s (200 k-points, spin-polarised, light settings) on 4 vCPUs, summing to 4.7 min.", "r²SCAN single point, 25 runs (spin-polarised): from 13 s (28 atoms, 100 k-points, light settings) to 85 s (14 atoms, 200 k-points, light settings) on 16 vCPUs (AMD EPYC), summing to 13 min.", "r²SCAN relaxation (14 atoms, 242 k-points, spin-polarised, 5 steps): 19 s on 16 vCPUs (AMD EPYC).", "r²SCAN single point, 5 runs (spin-polarised, light settings): from 36 s to 4.8 min (both of those: 14 atoms, 200 k-points) on 16 vCPUs (AMD EPYC), summing to 14 min.", "r²SCAN single point with band energies (28 atoms, 200 k-points, bands at 88 k-points, spin-polarised): 78 s on 16 vCPUs (AMD EPYC).", "Together these used 8.1 vCPU-hours."]}}